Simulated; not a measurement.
{"formula": "VPt3", "space_group": "I4/mmm", "property": "relaxed structure and formation energy", "method": {"name": "r²SCAN", "program": "our DFT code", "known_error": "On magnetic metals in our tests, it missed measured formation enthalpies by 0.08 eV per atom and volumes by 2% on average."}, "notes": ["A learned potential took the relaxation's first steps, and DFT finished it. No distortion of lower symmetry was looked for, except any that an order of spins or orbitals brings, so the crystal may be unstable against one.", "The values with spin–orbit coupling rest on a further run, with no atom moved and the spins started along c. All the others leave it out. In our tests on six compounds, our DFT code and VASP differed by 0.01 eV per atom on average in the coupling's effect on the formation energy.", "The hull is built from a list of measured and predicted phases of these elements, in the same method. Most of those were relaxed by a learned potential and then loosely by DFT, which in a few left the potential's cell as it was.", "In our tests the cohesive energies of 22 transition metals missed by 0.4 eV per atom on average, and a compound carries its elements' errors in proportion.", "The states at the Fermi level are averaged over about 0.1 eV.", "A label such as Pt1 counts that element's sites, in the structure's order.", "The formation energy is relative to bcc V and fcc Pt.", "r²SCAN can give a metal moments that are too large, or that the real one lacks, and can choose the wrong order."], "structure": {"cell": {"a": 3.861, "c": 7.904}, "sites": [["V", "2a", 0, 0, 0], ["Pt", "2b", 0, 0, 0.5], ["Pt", "4d", 0, 0.5, 0.25]], "relaxed_in": "r²SCAN", "before_relaxation": {"source": "a measured one from the Crystallography Open Database", "space_group": "I4/mmm", "cell": {"a": 3.861, "c": 7.824}, "sites": [["V", "2a", 0, 0, 0], ["Pt", "2b", 0, 0, 0.5], ["Pt", "4d", 0, 0.5, 0.25]]}}, "values": {"formation_energy_eV_per_atom": -0.519, "energy_above_hull_meV_per_atom": 0, "cohesive_energy_eV_per_atom": 5.95, "band_gap_eV": 0.0, "states_at_fermi_level_per_eV_per_atom": 0.72, "unenhanced_sommerfeld_coefficient_mJ_per_K2_per_mol_of_atoms": 1.7, "density_g_per_cm3": 17.93, "volume_Å3_per_atom": 14.73, "magnetic_order": "antiferromagnetic", "kind_of_order_is_decided_in_this_method": true, "net_moment_μB_per_formula_unit": 0.0, "formation_energy_with_spin_orbit_eV_per_atom": -0.504, "band_gap_with_spin_orbit_eV": 0.0, "states_at_fermi_level_with_spin_orbit_per_eV_per_atom": 0.75, "dimensions_of_bonding": 3, "is_polar": false, "nearest_neighbours_Å": {"Pt–Pt": 2.73, "V–Pt": 2.73}, "neighbours": {"V": "12 Pt (4 at 2.73 and 8 at 2.76 Å) [cuboctahedron]", "Pt1": "4 V at 2.73 Å and 8 Pt at 2.76 Å [cuboctahedron]", "Pt2": "8 Pt (4 at 2.73 and 4 at 2.76 Å) and 4 V at 2.76 Å [cuboctahedron]"}, "shortest_distances_of_other_pairs_Å": {"V–V": 3.86}, "lowest_mixture_of_other_formulas": [{"formula": "VPt5", "space_group": "Cmmm", "share_of_atoms": 0.5, "formation_energy_eV_per_atom": -0.39, "structure_is_from": "Alexandria"}, {"formula": "VPt2", "space_group": "Immm", "share_of_atoms": 0.5, "formation_energy_eV_per_atom": -0.615, "structure_is_from": "the Materials Project"}], "energy_above_that_mixture_meV_per_atom": -17}, "measured": ["Measured at an unlisted temperature: a = 3.861 Å and c = 7.824 Å (Dwight et al., Acta Crystallographica 14, 75, 1961; COD 2311011). The relaxed volume is 1.0% larger.", "The measured magnetic order is ferromagnetic, at 4.2 K, by magnetisation measurements (Jesser et al., Journal de Physique, 1981).", "The measured Curie temperature is about 210 K, by remanent magnetisation measurements (Jesser et al., Journal de Physique, 1981).", "A real order can be non-collinear, or repeat over a longer distance than any of the few arrangements that are calculated.", "Measured: formation enthalpy -110 kJ/mol, or -0.284 eV/atom (direct synthesis calorimetry at 1473 K).", "Measured: formation enthalpy -110 kJ/mol (direct synthesis calorimetry at 1473 K).", "Measured: saturation moment per atom 0.025 μB (4.2 K, high-field magnetization to 150 kOe).", "Measured: volume 14.58 Å³/atom (diffraction).", "Measured: volume 14.36 Å³/atom (diffraction)."], "notes_on_the_results": {"notes": ["Another structure of this formula, a measured one (COD 1539289) in space group Pm-3m, lies 5 meV per atom below the crystal, which counts as a tie, and has nearly the same volume.", "The relaxed crystal is itself among the listed phases, one from the Materials Project, and the Materials Project or the COD lists a sample in its space group."]}, "run_times": {"relaxation_and_ground_state": ["The learned potential PET-OMat, first guess at the structure, which DFT may not use (4 atoms): 9 s on 4 vCPUs (Intel Xeon).", "Our DFT code, r²SCAN single point, 7 runs: from 5 s (4 atoms, 800 k-points, light settings) to 28 s (8 atoms, 400 k-points, spin-polarised, light settings) on 4 vCPUs, summing to 1.9 min.", "Our DFT code, r²SCAN single point, 3 runs (8 atoms, spin-polarised): from 9 s (500 k-points, light settings) to 91 s (1,728 k-points) on 16 vCPUs, summing to 2.5 min.", "Our DFT code, r²SCAN relaxation (4 atoms, 600 k-points, spin-polarised, 4 steps): 28 s on 4 vCPUs (Intel Xeon 6975P-C).", "Our DFT code, r²SCAN relaxation, 2 runs (spin-polarised, 5 steps): 70 s (8 atoms, 375 k-points) and 87 s (4 atoms, 3,456 k-points) on 16 vCPUs.", "Our DFT code, r²SCAN single point with band energies (8 atoms, 1,728 k-points, bands at 296 k-points, spin-polarised): 68 s on 16 vCPUs (Intel Xeon).", "Our DFT code, r²SCAN single point with density of states (8 atoms, 180 k-points, 1,440-point k-mesh for the density of states, spin-polarised): 41 s on 4 vCPUs (Intel Xeon 6975P-C).", "Our DFT code, r²SCAN+SOC single point with density of states (8 atoms, 180 k-points, 1,440-point k-mesh for the density of states): 90 s on 16 vCPUs (AMD EPYC).", "Together these used 2.3 vCPU-hours."]}}